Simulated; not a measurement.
{"formula": "NaCuMnCl5", "space_group": "C2/c", "property": "Bader charges", "method": {"name": "r²SCAN+U+rVV10 (U = 1.7 eV on Mn), with Bader's analysis of the density", "program": "our DFT code", "known_error": "In our tests on over 100 crystals, our DFT code's and VASP's mean charges of an element differed by 0.01 e in the median, and by about 0.3 e at most, in perchlorates, where our DFT code's match a calculation with all the electrons."}, "notes": ["Sites are numbered by element in the order of the structure's list, and are given only where an element's atoms differ by 0.05 e or more.", "A Bader charge is not an oxidation state: in a salt it's usually smaller, and in an alloy it also counts how the atoms share the space.", "Our own script averages the atoms' charges, and gives any maximum of the density on a bond between two like atoms of a non-metal or metalloid to those atoms.", "The remaining notes are on the crystal's structure and ground state.", "r²SCAN binds monovalent Cu in halides too weakly against divalent Cu and the metal, by 0.3 to 0.5 eV for each Cu atom in our tests against measurement. So it makes the real CuCl, CuBr and CuI unstable, and halides with less Cu too stable.", "r²SCAN+U+rVV10 can choose the wrong magnetic order, or give one to a crystal that really has none."], "caution": "The crystal's structure or ground state is in some doubt; see the notes after the results.", "values": {"mean_charges_e": {"Na": 0.89, "Cu": 0.96, "Mn": 1.45, "Cl": -0.66}, "charges_of_unlike_sites_e": {"Cl1": -0.73, "Cl2": -0.63, "Cl3": -0.66}, "mean_basin_volumes_Å3": {"Na": 9.5, "Cu": 13.9, "Mn": 14.1, "Cl": 31.6}}, "structure": {"cell": {"a": 7.928, "b": 10.364, "c": 9.92, "beta": 102.49}, "sites": [["Na", "4c", 0.25, 0.25, 0], ["Cu", "4e", 0, 0.103, 0.25], ["Mn", "4e", 0, 0.4369, 0.25], ["Cl", "4e", 0, 0.6605, 0.25], ["Cl", "8f", 0.0551, 0.2564, 0.4159], ["Cl", "8f", 0.2107, 0.0396, 0.8332]], "relaxed_in": "r²SCAN+U+rVV10 (U = 1.7 eV on Mn)", "starting_structure": "a calculated one from the Alexandria database"}, "ground_state": {"method": "r²SCAN+U+rVV10", "program": "our DFT code", "energy_above_hull_meV_per_atom": 149, "magnetic_order": "antiferromagnetic"}, "notes_on_the_results": {"notes": ["The remaining notes are on the crystal's structure and ground state.", "The crystal's relaxation moved far from the starting structure.", "The crystal has moments on Cu, which has no U, and in our tests on such compounds the gap in r²SCAN+U+rVV10 was typically a third of HSE06's."]}, "run_times": {"this_property": ["Our DFT code, r²SCAN+U+rVV10 single point with Bader charges (32 atoms, 48 k-points, spin-polarised): 85 s on 16 vCPUs (Intel Xeon)."]}}